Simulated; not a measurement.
{"formula": "Zr6OS", "space_group": "R-3", "property": "orbital make-up of the electronic states", "method": {"name": "r²SCAN, with Löwdin's projections of the states", "program": "our DFT code", "known_error": "In our tests on 61 crystals, our DFT code and VASP agreed within 0.05 eV on a centre and 1 point on a share nine times in ten, but another choice of orbitals often changes a share by 10 to 60% of itself, and typically moves a centre by 0.1 eV, or by 0.3 for an early metal's d and 0.7 for a metal's p."}, "notes": ["Our DFT code projects the states on free atoms' orbitals, made orthogonal by Löwdin's method, and our own script averages over energy, so counts and shares are approximate.", "A shell's centre is the mean energy of the middle 80% of its filled states, over all its element's atoms, and its marks are the means around their 10% and 90% points. Its count includes its share of the bonds, so a formally empty shell has one too.", "What a shell has below the lowest energy that is counted, as in the 2s bands of N, O and F, is left out, so its count can be short.", "Energies are from the Fermi level, and states are counted down to −12 eV. A shell may have gaps between its marks, so its centre is a mean and needn't be a level. Weight in a distant band can pull a mark far out, and the centre too.", "Densities of states are of both spins, and are converged to about 5%, except beside narrow peaks and in dips. Those at the Fermi level are averaged over about 0.1 eV, so beside a steep edge they take in its tail.", "The rest of the states lies in shells that aren't named, such as most elements' outer s, or in no orbital, as between the atoms. Most metals' empty p shells aren't projected on, so their neighbours' counts and shares take in part of that weight."], "structure": {"cell": {"a": 5.797, "c": 16.394}, "sites": [["Zr", "18f", 0.0045, 0.3462, 0.5897], ["O", "3a", 0, 0, 0], ["S", "3b", 0, 0, 0.5]], "relaxed_in": "r²SCAN", "starting_structure": "a calculated one from the Alexandria database"}, "values": {"filled_shells": {"Zr 4d": {"electrons_per_atom": 3.0, "centre_eV": -1.74, "lower_mark_eV": -5.4, "upper_mark_eV": -0.5}, "O 2p": {"electrons_per_atom": 4.8, "centre_eV": -7.3, "lower_mark_eV": -7.5, "upper_mark_eV": -5.8}, "S 3p": {"electrons_per_atom": 4.3, "centre_eV": -6.02, "lower_mark_eV": -6.6, "upper_mark_eV": -4.5}}, "states_at_the_fermi_level_per_eV_per_atom": 0.45, "mean_states_per_eV_per_atom_in_ranges_from_the_fermi_level": {"−1.5 to 0 eV": 0.83, "−0.3 to 0 eV": 0.35, "0 to 0.3 eV": 0.79, "0 to 1.5 eV": 0.85}, "shares_at_the_fermi_level_percent": {"Zr 4d": 92, "O 2p": 1, "S 3p": 1, "the rest": 6}, "states_at_the_fermi_level_per_eV_per_atom_of_its_element": {"Zr 4d": 0.56, "O 2p": 0.034, "S 3p": 0.018}}, "ground_state": {"method": "r²SCAN", "program": "our DFT code", "energy_above_hull_meV_per_atom": 56, "magnetic_order": "none"}, "notes_on_the_results": {"notes": ["Within 1.5 eV of the Fermi level the density of states, per eV and atom and averaged over about 0.1 eV, is highest (1.25) at +0.35 eV. Within 1.5 eV of the Fermi level it is lowest (0.33) at −0.15 eV."]}, "run_times": {"this_property": ["Our DFT code, r²SCAN single point with density of states (8 atoms, 8×8×8 k-mesh, 14×14×14 k-mesh for the density of states): 14 s on 16 vCPUs (AMD EPYC)."]}}